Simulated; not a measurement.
{"formula": "Sr2RhIrO6", "space_group": "C2/m", "property": "altermagnetism and spin splitting", "method": {"name": "r²SCAN", "program": "dft", "known_error": "Its classing of a given order agreed with a second analysis for all 137 antiferromagnets in our tests, so it is as sure as the calculated order and structure."}, "notes": ["These values belong to the calculated collinear order, which may well not be the real one, and another order would have others.", "The values leave out spin–orbit coupling.", "The remaining notes are on the crystal's structure and ground state.", "Without a U, r²SCAN can turn an insulating oxide or halide with moments into a metal.", "r²SCAN can give a metal moments that are too large, or that the real one lacks, and can choose the wrong order."], "caution": "The crystal's structure or ground state is in some doubt; see the notes after the results.", "values": {"is_altermagnet": false, "largest_spin_moment_within_a_sphere_μB": 0.71}, "structure": {"cell": {"a": 9.652, "b": 5.52, "c": 5.665, "beta": 125.68}, "sites": [["Sr", "4i", 0.2513, 0, 0.7442], ["Rh", "2a", 0, 0, 0], ["Ir", "2d", 0, 0.5, 0.5], ["O", "4i", 0.2537, 0, 0.1726], ["O", "8j", 0.0469, 0.2507, 0.3048]], "relaxed_in": "r²SCAN", "starting_structure": "a calculated one from the Alexandria database"}, "ground_state": {"method": "r²SCAN", "program": "dft", "energy_above_hull_meV_per_atom": 26, "magnetic_order": "antiferromagnetic"}, "notes_on_the_results": {"notes": ["In the calculated order, spins are parallel out to 5.52 Å, and opposed in all of the Ir–Ir pairs at 5.56 Å and in none at 5.58 Å. The real crystal's pattern can be another.", "It isn't an altermagnet, since a translation takes one spin's atoms to the other's, which makes the two spins' bands the same at every k-point. None of the orders that were searched is one.", "The remaining notes are on the crystal's structure and ground state.", "Another structure of this formula, one built by analogy with a form of Ca₂RhIrO₆, in space group C2/m too but with its atoms arranged differently, lies 26 meV per atom below the crystal.", "The ground state leaves out spin–orbit coupling, which is strong on Ir, and can change or remove the moments, and with them the order and any gap.", "A further run with spin–orbit coupling ended with markedly other moments than the ground state's, which may or may not be the coupling's doing."]}}